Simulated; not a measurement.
{"material": "amorphous SiO₂/largely crystalline HfO₂ with an oxide layer of 50% Ge and 50% Lu, at 10.9×10¹⁴ cations/cm²", "family": "thinner and thicker dipole layers between amorphous silica and largely crystalline hafnia", "design": {"dopant": "Ge", "codopant": "Lu", "share": 50, "cations": 12}, "added_cations_1e14_per_cm2": {"Ge": 5.44, "Lu": 5.44}, "method": "Learned potentials made this structure. NEP89 quenched the two films, and PET-MAD relaxed them, and then, with every mass set to 25 u, melted the middle of the stack at 5000 K, held it at 3200 K for 4.5 ps, cooled it to 1400 K in 9 ps and then to 100 K, and relaxed it. r²SCAN at 500 eV (PAW, Γ point, dipole correction) then relaxed it for up to 12 steps, towards 0.12 eV/Å. Atoms tagged 0 stayed where the potentials put them, and those tagged 2 moved as one body. The undoped stacks' and crystalline oxides' values were calculated beforehand in the DFT code, with the same PAW files. A threshold shift is the vacuum step of a blank, which is the same stack with a layer of HfO₂, less this stack's. The blank's layer has as many cations as this one. What HSE06 adds to the blank is taken from a blank with eight. No cell was tested for whether bonds still join the silica to the hafnia.", "check_against_measurements": "At this dose the method failed its check. With La, Al and Y, mean shifts from the blank were 0.37 V off, where predicting no shift gives 0.29, though the three came out in the measured order. From the stack with no layer, which wasn't the check's zero, they were 0.20 V off. The measured values were interpolated or scaled from other doses, and the other elements and quantities are unchecked at this one. No measured shift was compared for Ge. No measured shift was compared for Lu.", "limits": "There is no silicon channel, gate metal or fixed charge, and the layer was put at the interface by hand. The potentials have no explicit long-range electrostatics. PET-MAD's energies favour large dipoles more than r²SCAN's do, so it probably exaggerates differences between layers. The slab's free faces can set its gap. The melt's height is fixed by an assumed volume for each oxide, which the added thickness mostly repeats.", "note": "This is one small glass. Its step scatters from glass to glass by 0.6 to 1.2 V, depending on the layer, so only the mean of many is a prediction. A state's shares are as the DFT code divides it among the atoms, and another division would give other shares.", "zero_of_the_shifts": "The blank only adds HfO₂ to HfO₂, which should shift nothing, yet its vacuum step lies 0.41 ± 0.05 V from that of the stack with no layer, for an unknown cause. So the zero of these shifts is unsure by about that much, and those from the blank were mostly more negative than the measured ones. This layer's mean shift is negative from the blank and positive from the stack with no layer, so the calculation doesn't show which way it moves a threshold.", "threshold_shift_of_all_cells_V": {"mean": -0.181, "standard_error": 0.082, "cells": 127, "mean_from_the_stack_with_no_layer": 0.219}, "r2SCAN": {"vacuum_step_hafnia_less_silica_eV": -1.252, "slab_gap_eV": 3.617, "highest_filled_state_shares": {"Si": 0.03, "O": 0.91, "Hf": 0.0, "Lu": 0.04, "Ge": 0.01}, "lowest_empty_state_shares": {"Si": 0.03, "O": 0.58, "Hf": 0.07, "Lu": 0.09, "Ge": 0.24}, "threshold_shift_V": -0.474, "largest_force_left_eV_per_angstrom": 0.035, "dopants": {"Ge": {"effective_coordination_number": 4.65, "oxygen_bond_angstrom": 1.822, "share_of_its_oxygens_on_Si": 0.12, "share_of_its_oxygens_on_Hf": 0.62}, "Lu": {"effective_coordination_number": 5.57, "oxygen_bond_angstrom": 2.206, "share_of_its_oxygens_on_Si": 0.5, "share_of_its_oxygens_on_Hf": 0.47}}, "Si_O_Si_bridges": 41, "oxygens_on_one_Si": 14, "O_O_bonds": 0}, "structure_from_the_learned_potentials": {"cell_angstrom": [10.5, 10.5, 30.0], "elements": "Si Si O O O O Si Si O Si Si Si O O Si O O O O O Si Si Si O Si Si O O Si Si O Si O O O O O Si Si O O O O O O O O O O O Si O Si O O O Si O O O Si O O O O O O O O Si Si O O O O O O O O Hf Hf O Hf Hf O O Hf O O Hf Hf O O O Hf O O O O O O O Hf O O Hf Hf Hf Hf O O Hf Hf O O O Hf Hf O O O O O O Hf O O Hf Hf O O O O Hf O O Hf O O O Hf O Hf O O O Lu O O O Lu Lu O O O O Lu O Ge O Ge O O O Ge O Lu O O Ge Ge Lu O O O O Ge", "tags": "010100010111011111010101011000001110111100011011101101011010000110011010122222112222222112211212121211111112222112212221112122121212211111221111111111111111111111111111111111111", "positions_angstrom": [[0.085, 1.847, 6.145], [1.31, 6.724, 9.645], [5.733, 1.923, 8.807], [1.158, 7.723, 10.901], [9.48, 2.924, 5.514], [9.494, 8.159, 6.085], [8.336, 3.964, 6.14], [9.673, 6.967, 13.926], [6.788, 7.422, 5.855], [1.681, 8.282, 12.33], [6.974, 1.549, 9.807], [4.872, 9.353, 16.256], [6.843, 3.628, 5.566], [3.959, 5.512, 10.747], [4.351, 7.0, 11.19], [0.311, 4.387, 18.954], [5.868, 4.354, 15.189], [9.478, 6.162, 17.399], [8.656, 5.58, 6.036], [6.453, 8.095, 13.944], [0.212, 9.227, 6.436], [8.984, 2.794, 11.391], [4.4, 2.756, 8.412], [8.793, 3.832, 12.687], [8.275, 7.118, 6.517], [9.563, 8.172, 8.76], [10.167, 5.47, 14.33], [4.267, 8.167, 5.073], [3.259, 9.254, 5.824], [3.869, 7.798, 8.192], [1.657, 8.867, 5.712], [5.261, 3.991, 5.827], [6.9, 3.082, 17.279], [7.337, 2.605, 11.056], [1.65, 9.836, 12.651], [4.216, 2.88, 5.202], [6.474, 9.102, 16.389], [6.966, 7.421, 12.566], [9.821, 3.909, 14.075], [3.496, 3.24, 9.651], [1.594, 2.156, 5.596], [10.28, 0.24, 5.949], [2.362, 7.375, 8.62], [4.567, 7.807, 9.75], [8.415, 6.719, 12.866], [8.092, 7.309, 8.137], [8.343, 1.469, 8.957], [2.51, 3.713, 12.079], [6.872, 0.114, 10.529], [3.715, 9.208, 7.394], [3.533, 3.633, 13.365], [9.092, 9.142, 9.956], [5.203, 6.975, 5.752], [4.947, 3.191, 12.793], [8.313, 3.641, 7.721], [7.035, 8.204, 11.178], [7.962, 9.531, 11.075], [0.012, 2.103, 7.746], [10.336, 6.775, 8.994], [4.516, 6.73, 7.192], [3.172, 1.799, 5.873], [5.078, 5.465, 5.127], [3.427, 1.845, 7.484], [1.58, 5.157, 10.007], [9.662, 3.436, 10.042], [3.462, 0.288, 5.316], [4.916, 3.97, 7.439], [4.0, 8.071, 15.635], [5.188, 7.784, 19.392], [9.313, 2.744, 8.614], [2.857, 4.358, 10.627], [0.502, 9.185, 8.054], [8.402, 0.712, 19.572], [4.343, 4.261, 23.114], [1.866, 2.506, 24.872], [4.675, 6.011, 24.926], [9.925, 2.504, 24.926], [1.866, 6.008, 24.872], [2.964, 2.539, 21.211], [4.238, 5.975, 19.538], [3.232, 9.508, 23.399], [7.115, 9.509, 24.87], [5.82, 7.757, 24.5], [0.569, 4.253, 24.501], [4.343, 0.759, 23.115], [1.815, 7.758, 22.913], [0.568, 7.754, 24.5], [0.56, 7.628, 13.383], [6.783, 6.243, 16.6], [0.571, 0.754, 24.501], [8.483, 9.507, 23.398], [8.993, 7.837, 15.152], [4.38, 5.564, 17.05], [9.595, 0.755, 23.114], [4.185, 2.445, 19.398], [7.065, 7.754, 22.913], [7.242, 1.424, 14.944], [1.866, 9.506, 24.872], [8.256, 9.291, 21.058], [7.117, 6.01, 24.873], [0.513, 5.988, 21.052], [2.909, 9.468, 21.213], [6.869, 4.247, 20.785], [5.479, 0.732, 19.226], [3.723, 2.481, 17.214], [1.414, 7.827, 20.839], [1.645, 4.307, 20.76], [3.232, 6.01, 23.399], [5.818, 0.757, 24.501], [4.674, 9.507, 24.925], [7.113, 2.506, 24.87], [4.286, 9.613, 19.673], [8.111, 7.676, 17.102], [9.926, 6.005, 24.923], [1.815, 4.257, 22.916], [5.629, 5.899, 20.996], [8.482, 2.504, 23.4], [8.483, 6.005, 23.398], [4.672, 2.51, 24.927], [7.758, 7.436, 19.059], [5.656, 2.592, 20.849], [2.997, 6.005, 21.203], [9.593, 4.253, 23.115], [8.194, 2.518, 21.262], [3.232, 2.509, 23.398], [7.065, 0.756, 22.914], [0.352, 9.735, 21.074], [5.818, 4.258, 24.502], [9.395, 2.483, 19.425], [7.063, 4.259, 22.916], [5.722, 9.551, 21.132], [1.815, 0.759, 22.914], [9.594, 7.756, 23.111], [6.744, 7.72, 20.803], [5.609, 4.436, 18.913], [10.359, 8.0, 19.522], [6.823, 0.793, 20.809], [0.432, 2.524, 20.73], [4.344, 7.759, 23.112], [9.925, 9.505, 24.925], [1.587, 0.808, 20.775], [8.101, 6.027, 21.321], [2.48, 7.946, 17.162], [0.303, 0.459, 18.864], [9.362, 1.824, 17.314], [3.023, 4.243, 19.262], [2.862, 4.277, 16.173], [8.61, 3.634, 15.164], [8.477, 9.768, 12.6], [9.076, 9.466, 17.749], [0.314, 0.745, 13.491], [6.774, 3.156, 13.668], [9.703, 0.102, 15.298], [2.646, 7.639, 19.157], [2.972, 0.797, 19.348], [3.112, 2.592, 14.613], [5.128, 6.41, 14.802], [1.016, 9.061, 16.886], [10.493, 0.068, 16.96], [9.687, 1.465, 11.854], [6.034, 4.662, 17.044], [1.748, 6.1, 16.934], [4.47, 0.234, 15.469], [1.521, 0.894, 15.999], [0.325, 5.079, 17.284], [3.452, 5.062, 14.204], [7.813, 9.785, 14.61], [3.986, 9.423, 17.625], [8.286, 4.154, 19.355], [3.188, 1.356, 15.945], [9.538, 9.648, 19.661], [9.389, 6.06, 19.663], [3.274, 7.688, 12.245], [0.776, 3.788, 16.294], [0.419, 2.815, 13.87], [5.608, 6.518, 12.244], [8.081, 2.324, 16.238]]}, "structure_after_r2SCAN": {"cell_angstrom": [10.5, 10.5, 30.0], "elements": "Si Si O O O O Si Si O Si Si Si O O Si O O O O O Si Si Si O Si Si O O Si Si O Si O O O O O Si Si O O O O O O O O O O O Si O Si O O O Si O O O Si O O O O O O O O Si Si O O O O O O O O Hf Hf O Hf Hf O O Hf O O Hf Hf O O O Hf O O O O O O O Hf O O Hf Hf Hf Hf O O Hf Hf O O O Hf Hf O O O O O O Hf O O Hf Hf O O O O Hf O O Hf O O O Hf O Hf O O O Lu O O O Lu Lu O O O O Lu O Ge O Ge O O O Ge O Lu O O Ge Ge Lu O O O O Ge", "tags": "010100010111011111010101011000001110111100011011101101011010000110011010122222112222222112211212121211111112222112212221112122121212211111221111111111111111111111111111111111111", "positions_angstrom": [[0.085, 1.847, 6.145], [1.316, 6.693, 9.618], [5.733, 1.923, 8.807], [1.272, 7.629, 10.916], [9.48, 2.924, 5.514], [9.494, 8.159, 6.085], [8.336, 3.964, 6.14], [9.814, 6.953, 13.738], [6.788, 7.422, 5.855], [1.857, 8.25, 12.286], [6.969, 1.541, 9.784], [4.922, 9.292, 15.948], [6.843, 3.628, 5.566], [3.912, 5.517, 10.68], [4.443, 6.957, 11.112], [0.369, 4.311, 18.628], [5.874, 4.265, 14.941], [9.504, 6.069, 17.08], [8.656, 5.58, 6.036], [6.584, 7.991, 13.73], [0.212, 9.227, 6.436], [9.038, 2.774, 11.323], [4.4, 2.756, 8.412], [8.848, 3.834, 12.574], [8.275, 7.118, 6.517], [9.579, 8.181, 8.709], [10.263, 5.449, 14.154], [4.267, 8.167, 5.073], [3.259, 9.254, 5.824], [3.869, 7.798, 8.192], [1.657, 8.867, 5.712], [5.261, 3.991, 5.827], [6.901, 2.98, 17.011], [7.367, 2.576, 11.04], [1.828, 9.816, 12.52], [4.216, 2.88, 5.202], [6.514, 9.046, 16.131], [7.114, 7.338, 12.356], [9.892, 3.888, 13.946], [3.495, 3.219, 9.632], [1.594, 2.156, 5.596], [10.28, 0.24, 5.949], [2.362, 7.375, 8.62], [4.618, 7.799, 9.702], [8.615, 6.73, 12.604], [8.092, 7.309, 8.137], [8.345, 1.471, 8.948], [2.456, 3.688, 11.963], [6.831, 0.093, 10.462], [3.715, 9.208, 7.394], [3.555, 3.583, 13.166], [9.11, 9.222, 9.832], [5.203, 6.975, 5.752], [4.956, 3.172, 12.538], [8.313, 3.641, 7.721], [7.097, 8.155, 10.989], [7.962, 9.524, 10.937], [0.012, 2.103, 7.746], [10.332, 6.795, 9.012], [4.516, 6.73, 7.192], [3.172, 1.799, 5.873], [5.078, 5.465, 5.127], [3.427, 1.845, 7.484], [1.553, 5.105, 9.874], [9.683, 3.47, 10.002], [3.462, 0.288, 5.316], [4.916, 3.97, 7.439], [4.072, 8.01, 15.317], [5.252, 7.722, 19.031], [9.313, 2.744, 8.614], [2.821, 4.354, 10.54], [0.502, 9.185, 8.054], [8.505, 0.645, 19.263], [4.397, 4.186, 22.753], [1.92, 2.431, 24.51], [4.729, 5.936, 24.564], [9.979, 2.429, 24.565], [1.92, 5.934, 24.511], [3.032, 2.475, 20.861], [4.293, 5.92, 19.178], [3.286, 9.433, 23.038], [7.169, 9.435, 24.509], [5.874, 7.682, 24.139], [0.623, 4.178, 24.14], [4.397, 0.684, 22.754], [1.869, 7.684, 22.552], [0.622, 7.68, 24.139], [0.748, 7.626, 13.363], [6.83, 6.162, 16.288], [0.625, 0.679, 24.14], [8.537, 9.432, 23.037], [9.076, 7.81, 14.921], [4.43, 5.542, 16.798], [9.649, 0.68, 22.752], [4.26, 2.366, 19.076], [7.119, 7.68, 22.552], [7.332, 1.38, 14.679], [1.92, 9.431, 24.51], [8.312, 9.21, 20.704], [7.171, 5.935, 24.512], [0.581, 5.91, 20.722], [2.968, 9.387, 20.864], [6.921, 4.181, 20.436], [5.556, 0.653, 18.878], [3.815, 2.372, 16.928], [1.483, 7.746, 20.485], [1.711, 4.23, 20.397], [3.286, 5.935, 23.038], [5.872, 0.682, 24.14], [4.728, 9.432, 24.564], [7.167, 2.431, 24.509], [4.35, 9.544, 19.336], [8.15, 7.59, 16.808], [9.98, 5.93, 24.562], [1.869, 4.182, 22.554], [5.676, 5.833, 20.647], [8.536, 2.429, 23.038], [8.536, 5.93, 23.037], [4.726, 2.436, 24.566], [7.812, 7.338, 18.746], [5.73, 2.512, 20.514], [3.054, 5.93, 20.84], [9.647, 4.178, 22.754], [8.258, 2.463, 20.912], [3.286, 2.435, 23.037], [7.119, 0.682, 22.553], [0.412, 9.658, 20.744], [5.871, 4.184, 24.141], [9.457, 2.44, 19.096], [7.116, 4.184, 22.554], [5.782, 9.481, 20.788], [1.869, 0.685, 22.553], [9.647, 7.681, 22.75], [6.787, 7.642, 20.456], [5.665, 4.368, 18.602], [10.425, 7.92, 19.185], [6.894, 0.714, 20.448], [0.511, 2.439, 20.375], [4.398, 7.684, 22.751], [9.979, 9.43, 24.564], [1.648, 0.724, 20.421], [8.152, 5.948, 20.979], [2.546, 7.846, 16.816], [0.408, 0.339, 18.516], [9.418, 1.781, 17.043], [3.078, 4.163, 18.888], [2.937, 4.194, 15.98], [8.659, 3.647, 15.01], [8.513, 9.74, 12.434], [9.135, 9.385, 17.444], [0.434, 0.714, 13.316], [6.799, 3.1, 13.406], [9.782, 0.046, 15.047], [2.717, 7.571, 18.811], [3.05, 0.724, 19.016], [3.153, 2.509, 14.366], [5.189, 6.346, 14.52], [1.072, 8.933, 16.549], [10.589, -0.051, 16.673], [9.726, 1.42, 11.705], [6.088, 4.584, 16.758], [1.786, 6.014, 16.657], [4.552, 0.167, 15.14], [1.602, 0.79, 15.724], [0.355, 5.002, 16.956], [3.492, 5.001, 14.008], [7.884, 9.742, 14.414], [4.012, 9.378, 17.294], [8.335, 4.089, 19.003], [3.263, 1.262, 15.66], [9.608, 9.57, 19.324], [9.458, 5.982, 19.343], [3.448, 7.66, 12.231], [0.83, 3.705, 15.983], [0.451, 2.78, 13.655], [5.758, 6.399, 12.051], [8.128, 2.282, 15.994]]}, "run_times": ["melt and quench of 2 cells with the learned potential PET-MAD, 64 runs (177 atoms): 4,263 to 6,006 s each on 4 vCPUs (AMD EPYC).", "r²SCAN relaxation, 127 runs (177 atoms): 154 to 1,325 s each on 16 vCPUs (AMD EPYC, Intel Xeon).", "HSE06 single point, 4 runs (177 atoms): 616 to 988 s each on 16 vCPUs (AMD EPYC, Intel Xeon).", "r²SCAN relaxation (177 atoms): 655 s on 16 vCPUs (Intel Xeon)."]}